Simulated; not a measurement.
{"formula": "NaEuGeO4", "space_group": "Pnma", "property": "band gap", "method": {"name": "HSE06, without phonons or spin–orbit coupling", "program": "dft", "known_error": "We have no test on trivalent europium, whose empty 4f level may set the gap, and in our tests on three chalcogenides of divalent europium, whose gaps start from 4f levels, HSE06 was 1 to 1.5 eV narrower than the measured gap."}, "notes": ["HSE06 with spin–orbit coupling isn't set up here for magnets.", "Spin–orbit coupling, which is left out, splits a partly filled f shell, and may change this gap markedly.", "The remaining notes are on the crystal's structure and ground state.", "r²SCAN puts Eu's filled 4f levels too high, which narrows the gap of a compound of divalent Eu or closes it, and its volume can be 5% too small. It also binds trivalent Eu too weakly, by about 0.6 eV for each Eu atom beyond its usual error, in our test against measurement.", "r²SCAN can choose the wrong magnetic order, or give one to a crystal that really has none."], "caution": "The crystal's structure or ground state is in some doubt; see the notes after the results.", "structure": {"cell": {"a": 11.533, "b": 6.612, "c": 5.262}, "sites": [["Na", "4a", 0, 0, 0], ["Eu", "4c", 0.2222, 0.25, 0.4916], ["Ge", "4c", 0.4064, 0.25, 0.9383], ["O", "4c", 0.0475, 0.25, 0.6837], ["O", "4c", 0.3953, 0.25, 0.2671], ["O", "8d", 0.1677, 0.5454, 0.2889]], "relaxed_in": "r²SCAN", "starting_structure": "a calculated one from the Materials Project"}, "values": {"band_gap_eV": 3.55, "gap_type": "direct", "valence_top_at": "Γ", "conduction_bottom_at": "Γ", "least_direct_gap_eV": 3.55, "band_gap_with_spin_orbit_eV": null}, "ground_state": {"method": "r²SCAN", "program": "dft", "energy_above_hull_meV_per_atom": 0, "band_gap_eV": 0.5, "magnetic_order": "ferromagnetic"}, "notes_on_the_results": {"notes": ["Both edges belong to the majority spin.", "The remaining notes are on the crystal's structure and ground state.", "Its Eu has a moment of about 6 μB, which marks it as trivalent, or nearly so. The real trivalent ion has no moment in its ground state, since its orbital moment, which is left out here, cancels its spin. r²SCAN also puts its one empty majority-spin 4f level at or just above the Fermi level, which closes any real gap or makes it far too narrow."]}, "run_times": {"this_property": ["HSE06 single point with band energies (28 atoms, 16 k-points, bands at 5 k-points, spin-polarised): 69 s on 16 vCPUs (AMD EPYC)."]}}